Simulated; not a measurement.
{"formula": "Li3PtRh3O8", "space_group": "R-3m", "property": "band gap", "method": {"name": "HSE06, without phonons or spin–orbit coupling, but for the values that name the coupling", "program": "dft", "known_error": "In our tests on 13 compounds of Ru, Rh or Os without moments, to which it gave under 2.3 eV, HSE06's gap was always wider than the measured one, by 0.35 eV on average."}, "notes": ["If this gap lies between the filled and the empty d levels of Pt and Rh, excitations within that shell can absorb light far below it.", "HSE06's band edges were sought on its k-mesh, at points where the ground state's bands lie at or near their edges, and where its own levels pointed to a narrower gap. So a place that symmetry doesn't fix is usually taken from those bands, and is only rough.", "The change that spin–orbit coupling makes to the gap is from HSE06 made self-consistent with it.", "Coordinates of k are in the reciprocal axes of the conventional cell."], "values": {"band_gap_eV": 3.29, "gap_type": "direct", "valence_top_at": "near k = (0, 0.44, 0.99)", "conduction_bottom_at": "near k = (0, 0.44, 0.99)", "least_direct_gap_eV": 3.29, "band_gap_with_spin_orbit_eV": 3.33, "least_direct_gap_with_spin_orbit_eV": 3.33}, "structure": {"cell": {"a": 6.108, "c": 14.207}, "sites": [["Li", "9d", 0.5, 0, 0.5], ["Pt", "3a", 0, 0, 0], ["Rh", "9e", 0.5, 0, 0], ["O", "6c", 0, 0, 0.2575], ["O", "18h", 0.1635, 0.8365, 0.0736]], "relaxed_in": "r²SCAN", "starting_structure": "a calculated one from the Alexandria database"}, "ground_state": {"method": "r²SCAN", "program": "dft", "energy_above_hull_meV_per_atom": 42, "band_gap_eV": 1.79, "band_gap_with_spin_orbit_eV": 1.81, "magnetic_order": "none"}, "run_times": {"this_property": ["HSE06 single point with band energies, 2 runs (15 atoms): 12 s (3×3×3 k-mesh, bands at 3 k-points) and 24 s (4×4×4 k-mesh, bands at 2 k-points) on 16 vCPUs (Intel Xeon).", "HSE06+SOC single point with band energies (15 atoms, 3×3×3 k-mesh, bands at 3 k-points): 71 s on 16 vCPUs (AMD EPYC).", "Together these used 29 vCPU-minutes."]}}